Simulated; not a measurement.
{"formula": "BaMnP2O7", "space_group": "P-1", "property": "effective masses", "method": {"name": "r²SCAN+U without spin–orbit coupling or phonons, as the bare bands' conductivity masses, averaged over each edge's carriers at 300 K", "program": "The DFT code and BoltzTraP2 26.3.1"}, "notes": ["A carrier's mass is the harmonic mean over directions.", "The distance to the next band is the least at one k-point, among the states within 0.1 eV of the edge.", "The moments are held in their order, which a real crystal may have lost at 300 K. Another order, even of nearly the same energy, can halve or double a heavy mass.", "Values are capped at 50 mₑ. A heavier mass is only rough, and the interpolation's noise can make it far too light.", "These masses can depend strongly on the U, and with the same U two codes differed by a quarter in one of our tests. Real carriers in such a crystal may hop as small polarons, which are left out.", "The remaining notes are on the crystal's structure and ground state.", "In our tests on oxides of divalent Mn or Ni, the gap in r²SCAN with a U was mostly too narrow, by up to 1.8 eV.", "r²SCAN+U can choose the wrong magnetic order, or give one to a crystal that really has none."], "caution": "Some of these results are doubtful; see the notes after them.", "values": {"electron_mass_mₑ": 0.57, "electron_masses_by_direction_mₑ": {"at 36° from the normal to the bc plane": 0.54, "at 37° from b": 0.54, "at 10° from the normal to the ab plane": 0.66}, "electron_density_of_states_mass_mₑ": 0.56, "effective_density_of_conduction_states_at_300_K_per_cm3": 1e+19, "distance_to_the_next_conduction_band_of_its_spin_eV": 0.51, "hole_mass_mₑ": "over 50", "hole_masses_by_direction_mₑ": {"at 43° from the normal to the bc plane": 24, "at 46° from c": "over 50", "at 36° from the normal to the ab plane": "over 50"}, "hole_density_of_states_mass_mₑ": 19, "effective_density_of_valence_states_at_300_K_per_cm3": 2.1e+21, "distance_to_the_next_valence_band_of_its_spin_eV": 0.0}, "structure": {"cell": {"a": 5.475, "b": 7.21, "c": 7.609, "alpha": 102.42, "beta": 90.58, "gamma": 93.63}, "sites": [["Ba", "2i", 0.2224, 0.2712, 0.4342], ["Mn", "2i", 0.2057, 0.1224, 0.8971], ["P", "2i", 0.2856, 0.6766, 0.9025], ["P", "2i", 0.2871, 0.7681, 0.2929], ["O", "2i", 0.0656, 0.8899, 0.3059], ["O", "2i", 0.0944, 0.8268, 0.9013], ["O", "2i", 0.2274, 0.4945, 0.7692], ["O", "2i", 0.2667, 0.6245, 0.0988], ["O", "2i", 0.2797, 0.6483, 0.4333], ["O", "2i", 0.4577, 0.2304, 0.1074], ["O", "2i", 0.4742, 0.1089, 0.698]], "relaxed_in": "r²SCAN+U (U = 1.7 eV on Mn)", "starting_structure": "a calculated one from the Materials Project"}, "ground_state": {"method": "r²SCAN+U", "program": "dft", "energy_above_hull_meV_per_atom": 0, "magnetic_order": "antiferromagnetic"}, "notes_on_the_results": {"notes": ["Holes: 23.6 mₑ at 43° from the normal to the bc plane, 130 at 46° from c and 150 at 36° from the normal to the ab plane, with a harmonic mean of 53. Their density-of-states mass, with all bands and valleys, is 18.9 mₑ. At the edge's own wavevector, the next band of its spin lies 0.07 eV lower. Among the states within 0.1 eV of the edge, that vertical distance falls to zero.", "The magnetic cell is twice as large as the crystal's primitive cell. That folds the bands, so the next band can be the same one, brought from another wavevector."], "on_the_method": {"known_error": "We have no test on magnets or on bands as narrow as its holes', whose masses depend strongly on the functional and the U, and whose real carriers often hop as small polarons."}}, "run_times": {"this_property": ["r²SCAN+U single point with band energies, 6 runs (44 atoms, 72 k-points, spin-polarised): from 38 s (bands at 1 k-point) to 3.8 min (bands at 320 k-points) on 16 vCPUs (AMD EPYC), summing to 14 min.", "BoltzTraP2, band interpolation and Boltzmann transport (44 atoms, 6 bands, 343 irreducible k-points): 5 s on 4 vCPUs (AMD EPYC).", "Together these used 3.6 vCPU-hours."]}}